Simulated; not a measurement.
{"formula": "Sc2Ni12P7", "space_group": "P-6", "property": "electric field gradients and quadrupole couplings", "method": {"name": "r²SCAN", "program": "our DFT code", "known_error": "In our tests on 74 crystals, 83 quadrupole couplings of various elements lay typically 10% from the measured ones, and within 25% four times in five, though small ones can be far off."}, "notes": ["The gradients are for atoms at rest. Vzz is the tensor's principal value of largest size. A coupling is the size of eQVzz/h, for the isotope's tabulated quadrupole moment Q (Stone, IAEA, INDC(NDS)-0833, 2021). A site's number counts its element's sites in the structure's order.", "The gradient at Ni1, Ni2, Ni3 and Ni4 is less sure than the known error says. In our repeats of gradients over 0.3 × 10²¹ V/m² that passed our other checks, our DFT code's and VASP's sizes differed by over a quarter at 17 of 48 sites of Ni and 12 of 44 of Ir, against 4% of all others."], "caution": "Some of these results are doubtful; see the notes after them.", "values": {"sites": {"Sc1": {"Vzz_1e21_V_per_m2": -0.58, "asymmetry": 0.0, "Vzz_axis": "along c", "isotope": "45Sc", "quadrupole_coupling_size_MHz": 3.09, "highest_NQR_line_MHz": 0.663}, "Sc2": {"Vzz_1e21_V_per_m2": -0.57, "asymmetry": 0.0, "Vzz_axis": "along c", "isotope": "45Sc", "quadrupole_coupling_size_MHz": 3.06, "highest_NQR_line_MHz": 0.655}, "Ni1": {"Vzz_1e21_V_per_m2": 2.43, "asymmetry": 0.65, "isotope": "61Ni", "quadrupole_coupling_size_MHz": 9.5, "highest_NQR_line_MHz": 5.07}, "Ni2": {"Vzz_1e21_V_per_m2": 1.49, "asymmetry": 0.58, "isotope": "61Ni", "quadrupole_coupling_size_MHz": 5.83, "highest_NQR_line_MHz": 3.07}, "Ni3": {"Vzz_1e21_V_per_m2": 2.17, "asymmetry": 0.91, "isotope": "61Ni", "quadrupole_coupling_size_MHz": 8.5, "highest_NQR_line_MHz": 4.8}, "Ni4": {"Vzz_1e21_V_per_m2": 1.15, "asymmetry": 0.18, "isotope": "61Ni", "quadrupole_coupling_size_MHz": 4.5, "highest_NQR_line_MHz": 2.26}, "P1": {"Vzz_1e21_V_per_m2": 3.76, "asymmetry": 0.0}, "P2": {"Vzz_1e21_V_per_m2": -2.26, "asymmetry": 0.68}, "P3": {"Vzz_1e21_V_per_m2": -0.66, "asymmetry": 0.64}}}, "structure": {"cell": {"a": 8.92, "c": 3.574}, "sites": [["Sc", "1a", 0, 0, 0], ["Sc", "1d", "1/3", "2/3", 0.5], ["Ni", "3j", 0.1021, 0.3965, 0], ["Ni", "3j", 0.3908, 0.2122, 0], ["Ni", "3k", 0.0498, 0.7677, 0.5], ["Ni", "3k", 0.5411, 0.1138, 0.5], ["P", "1e", "2/3", "1/3", 0], ["P", "3j", 0.0793, 0.6281, 0], ["P", "3k", 0.2557, 0.0399, 0.5]], "relaxed_in": "r²SCAN", "starting_structure": "a measured one from the Crystallography Open Database"}, "ground_state": {"method": "r²SCAN", "program": "our DFT code", "energy_above_hull_meV_per_atom": 0, "magnetic_order": "none"}, "notes_on_the_results": {"notes": ["At Ni1, Ni2, Ni3, Ni4, P1, P2 and P3, a coarser mesh of k-points may change the gradient by up to a quarter, or by 0.04 × 10²¹ V/m² where it is small.", "Where the asymmetry is near 1, Vzz's sign and axis say little."]}, "run_times": {"this_property": ["Our DFT code, r²SCAN single point with electric field gradients, 2 runs (21 atoms): 25 s (504 k-points) and 44 s (882 k-points) on 16 vCPUs (AMD EPYC)."]}}